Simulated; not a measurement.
{"formula": "NiCuBi", "space_group": "P4/nmm", "property": "orbital make-up of the electronic states", "method": {"name": "r²SCAN, with Löwdin's projections of the states", "program": "our DFT code", "known_error": "In our tests on 61 crystals, our DFT code and VASP agreed within 0.05 eV on a centre and 1 point on a share nine times in ten, but another choice of orbitals often changes a share by 10 to 60% of itself, and typically moves a centre by 0.1 eV, or by 0.3 for an early metal's d and 0.7 for a metal's p."}, "notes": ["Our DFT code projects the states on free atoms' orbitals, made orthogonal by Löwdin's method, and our own script averages over energy, so counts and shares are approximate.", "A shell's centre is the mean energy of the middle 80% of its filled states, over all its element's atoms, and its marks are the means around their 10% and 90% points. Its count includes its share of the bonds, so a formally empty shell has one too.", "Energies are from the Fermi level, and states are counted down to −12 eV, or −17 for Bi 6s and Bi 6p. A shell may have gaps between its marks, so its centre is a mean and needn't be a level. Weight in a distant band can pull a mark far out, and the centre too.", "Densities of states are of both spins, and are converged to about 5%, except beside narrow peaks and in dips. Those at the Fermi level are averaged over about 0.1 eV, so beside a steep edge they take in its tail.", "The rest of the states lies in shells that aren't named, such as most elements' outer s, or in no orbital, as between the atoms. Most metals' empty p shells aren't projected on, so their neighbours' counts and shares take in part of that weight.", "These states are calculated without spin–orbit coupling, which would split Bi 6p."], "structure": {"origin_choice": 2, "cell": {"a": 4.044, "c": 6.129}, "sites": [["Ni", "2a", 0.75, 0.25, 0], ["Cu", "2c", 0.25, 0.25, 0.2401], ["Bi", "2c", 0.25, 0.25, 0.7047]], "relaxed_in": "r²SCAN", "starting_structure": "a calculated one from the Alexandria database"}, "values": {"filled_shells": {"Ni 3d": {"electrons_per_atom": 9.0, "centre_eV": -1.67, "lower_mark_eV": -3.4, "upper_mark_eV": -0.6}, "Cu 3d": {"electrons_per_atom": 9.8, "centre_eV": -2.95, "lower_mark_eV": -3.9, "upper_mark_eV": -1.5}, "Bi 6s": {"electrons_per_atom": 1.8, "centre_eV": -11.23, "lower_mark_eV": -12.6, "upper_mark_eV": -4.8}, "Bi 6p": {"electrons_per_atom": 3.5, "centre_eV": -3.67, "lower_mark_eV": -6.1, "upper_mark_eV": -0.8}}, "states_at_the_fermi_level_per_eV_per_atom": 0.59, "mean_states_per_eV_per_atom_in_ranges_from_the_fermi_level": {"−1.5 to 0 eV": 1.35, "−0.3 to 0 eV": 0.78, "0 to 0.3 eV": 0.46, "0 to 1.5 eV": 0.35}, "shares_at_the_fermi_level_percent": {"Ni 3d": 53, "Bi 6p": 29, "Cu 3d": 7, "Bi 6s": 2, "the rest": 9}, "states_at_the_fermi_level_per_eV_per_atom_of_its_element": {"Ni 3d": 0.93, "Cu 3d": 0.12, "Bi 6s": 0.037, "Bi 6p": 0.51}}, "ground_state": {"method": "r²SCAN", "program": "our DFT code", "energy_above_hull_meV_per_atom": 100, "magnetic_order": "none"}, "notes_on_the_results": {"notes": ["Within 1.5 eV of the Fermi level the density of states, per eV and atom and averaged over about 0.1 eV, is highest (2.79) at −1.05 eV. It stays above half of that from −1.93 to −0.88 eV, which reaches beyond those 1.5 eV. Within 1.5 eV of the Fermi level it is lowest (0.25) at +1.45 eV."]}, "run_times": {"this_property": ["Our DFT code, r²SCAN single point with density of states (6 atoms, 486 k-points, 2,816-point k-mesh for the density of states): 62 s on 4 vCPUs (Intel Xeon)."]}}